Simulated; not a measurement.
{"formula": "Sr3As4", "space_group": "Fdd2", "property": "barrier to an atom's migration", "of": {"atom": "Sr", "mechanism": "vacancy", "path": "the easiest that leads in all three directions"}, "method": {"name": "r²SCAN+rVV10 in a supercell, on paths from nudged elastic bands in the learned potential PET-MAD", "program": "The DFT code, with UPET 0.3.1 and ASE 3.30 for the paths", "known_error": ""}, "notes": ["The barrier is the least energy, above the lowest form of one isolated vacancy, at which the hops that were found join into one network in three directions. The energy to make the vacancy, its binding to other defects, and zero-point motion are left out.", "The supercell has 56 atoms and repeats every 12.0 Å, with the crystal's lattice held. The supercell is neutral, but its vacancy may pass charge to the crystal's bands, and a real one may be charged.", "The potential's own figures and the size corrections come from structures that the learned potential PET-MAD relaxed and DFT didn't. The potential was trained on r²SCAN.", "Each energy has its own size correction, for the strain between the defect and its periodic copies, which the potential finds in a cell of 224 atoms.", "For such a defect a potential can be much farther from DFT than for a simple ion in a salt.", "An element's sites are numbered in the order in which the structure lists them.", "The search follows a limited number of forms and hops, and can miss a lower path.", "Fixed settings of the search for hops, unless a run says otherwise: BFGS relaxes the defect's forms to 0.015 eV/Å or for 150 steps, whichever comes first. Each hop is first relaxed halfway along, in up to 5 of the roomiest ways past the atoms in between. Only hops that may bear on a barrier, and a few more, get a band, by one of those ways. Another way gets one only if its middle lies below that band's top, so a lower way can be missed. A band starts with 5 to 9 images between its ends, and has springs of 1 eV/Å² and the improved tangent. FIRE moves it to 0.3 eV/Å or for 25 steps, and then, with its top image climbing and looser limits for the others, to 0.04 eV/Å or for 80 steps. A band that passes a resting place is split there. A top image that hasn't settled is then moved on its own, by BFGS. A hop is given up if its ends relax to other places, if over 0.12 eV/Å is left on its top image, or if an atom jumps over 2.2 Å between images. In a larger cell BFGS relaxes each form and saddle to 0.01 eV/Å or for 110 steps, with a saddle kept from moving along its unstable mode, or along its band if none is found. It counts as lost there if its fastest atom's distance to one of its 4 nearest neighbours changes by over 0.3 Å. Any band still running 120 minutes into the search is stopped, and so is any relaxation at 180 minutes.", "Fixed settings of the denser bands in PET-MAD: up to 12 hops that still have no saddle, and may decide the easiest path or the barrier that was asked for, get such bands from two starts, and keep the lower. Those have 7 to 35 images between their ends, whatever number the run has set, and springs of 5 eV/Å². FIRE moves them whole for up to 250 steps, and only then do their top images climb, by BFGS. They are given up 220 minutes into the search, and in this potential the search's other two limits on time are 180 minutes longer than usual.", "Fixed settings of DFT's correction of a hop: it takes up to 10 quasi-Newton steps, which start from the potential's force constants and move no atom over 0.2 Å. They end once the next is predicted to change the energy by under 0.02 eV, or 0.06 after the last that is allowed, and that change is added. A saddle whose first forces reach 0.15 eV/Å (rms) is also tested by a step off it, if any step is left."], "caution": "Some of these results are doubtful; see the notes after them.", "values": {"barrier_in_all_three_directions_eV": 1.24, "hops_calculated_in_DFT": [{"between": "Sr1 and Sr2", "length_Å": 4.19, "saddle_above_the_lowest_form_eV": 1.04}, {"between": "Sr1 and Sr2", "length_Å": 4.33, "saddle_above_the_lowest_form_eV": 1.24}], "neighbours_of_the_moving_atom": {"at_the_limiting_saddle": "4 As at 2.78 to 3.13 Å, 1 more As at 3.34 Å and 2 Sr at 3.61 to 4.20 Å", "nearest_other_atom_there": "As at 4.14 Å", "nearest_As_there_had_they_not_moved": "2.32 to 3.26 Å", "nearest_As_when_it_is_on_its_lattice_site": "8 at 3.16 to 3.30 Å"}, "size_correction_in_the_barrier_eV": -0.09, "by_the_learned_potential_alone": {"barrier_in_all_three_directions_eV": 1.21, "energies_along_the_limiting_hop_without_size_correction_eV": [0.0, 0.29, 0.83, 1.19, 1.3, 1.25, 0.92, 0.41, 0.16], "limiting_hop_bows_by_Å": 0.6}}, "structure": {"cell": {"a": 14.845, "b": 17.854, "c": 5.975}, "sites": [["Sr", "8a", 0, 0, 0], ["Sr", "16b", 0.002, 0.1672, 0.4745], ["As", "16b", 0.0859, 0.3299, 0.4811], ["As", "16b", 0.0859, 0.4978, 0.001]], "relaxed_in": "r²SCAN+rVV10", "starting_structure": "a measured one from the Crystallography Open Database"}, "ground_state": {"method": "r²SCAN+rVV10", "program": "dft", "energy_above_hull_meV_per_atom": 0, "magnetic_order": "none"}, "notes_on_the_results": {"notes": ["As the potential relaxes it, without DFT, the vacancy is lowest at Sr1. It is 0.17 eV higher at Sr2.", "With the vacancy at rest the supercell has an empty level that is no higher than the top of the crystal's valence band, so the vacancy itself is probably charged.", "The supercell's net moment is 0.7 μB with the vacancy at rest, and 0.8 at the saddle. Each was started from one pattern of spins, and other states of the spins or orbitals, which weren't searched, could shift the barrier.", "On the potential's vacancy and saddle, r²SCAN+rVV10 found forces of 0.10 eV/Å (rms). Relaxing them in r²SCAN+rVV10 moved atoms by up to 0.11 Å. That took 1 step for the vacancy and 1 step for the saddle.", "Of 15 candidate hops, the potential has a finished band for 6. With no correction for the cell's size, it has the limiting hop's top at 1.30 eV. The lowest hops that this calculation left to the potential are one from Sr2 to Sr2, of 4.20 Å, with its top at 1.05 eV; one from Sr1 to Sr2, of 4.12 Å, at 1.51 eV; one from Sr1 to Sr2, of 4.35 Å, at 1.58 eV. Those with no finished band include one from Sr1 to Sr1, of 5.99 Å along ⟨111⟩, whose roughly relaxed middle lies at 3.30 eV.", "The easiest path, which crosses the crystal in the ac plane, takes 1.06 eV, by a calculation that rests partly on structures which only the potential relaxed.", "In the supercell the potential has 1.05 eV for the saddle that limits its own easiest path, and on the same structures, with no atom moved, a second potential, PET-OMat, has 1.09 eV.", "The remaining notes are on the crystal's structure and ground state.", "At its size, the gap in r²SCAN+rVV10 is typically 20 to 40% too narrow, by our tests, and can be under half the real one."]}, "run_times": {"this_property": ["The learned potential PET-MAD, relaxations and nudged elastic bands for a vacancy's hops, then single points of the smaller cell in PET-OMat (55 atoms, at least 6 paths, minima and saddles relaxed again with 223 atoms): 90 s on 16 vCPUs (Intel Xeon).", "The learned potential PET-MAD, finite-difference Hessian to precondition DFT's steps, 3 runs (55 atoms): 33 to 42 s each on 4 vCPUs, summing to 1.9 min.", "r²SCAN+rVV10 single point, 6 runs (55 atoms, 4 k-points, spin-polarised): 20 to 42 s each on 16 vCPUs (AMD EPYC), summing to 3.1 min.", "Together these used 82 vCPU-minutes."]}}